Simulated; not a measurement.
{"formula": "BaTeF6", "space_group": "Fdd2", "property": "core-level binding energy in X-ray photoemission", "of": {"line": "Te 3d5/2"}, "method": {"name": "HSE06 without the valence electrons' spin–orbit coupling, with a core electron taken out of one atom in a supercell of 32 atoms, and the valence electrons relaxed (ΔSCF)", "program": "dft", "known_error": "In our tests without moments, this calculation in HSE06 put 15 measured lines of elements past Ti too low by 0.4 to 2.8 eV, so only differences between one element's crystals should be set against measurements."}, "notes": ["The hole leaves the supercell charged. The DFT code adds 1.06 eV for its periodic images, with the electrons' permittivity of 2.4 to 2.5 that it gives in r²SCAN.", "Counted from the valence band's top, an energy tells as much of that top as of the atom's charge, and a spectrum that is counted from the Fermi level would lie higher.", "The energies are the calculation's own, with no measured line to set their scale. In the supercell, the DFT code's search for a lower state of the electrons was off. Satellites, vibrations and surfaces are left out.", "The remaining notes are on the crystal's structure and ground state.", "The gap of a halide in r²SCAN is typically 25 to 35% too narrow, by our tests.", "With spin–orbit coupling a gap in r²SCAN is usually too narrow, so it needn't be nearer the real one than the gap without."], "caution": "The crystal's structure or ground state is in some doubt; see the notes after the results.", "structure": {"cell": {"a": 15.105, "b": 15.254, "c": 8.956}, "sites": [["Ba", "16b", 0.0766, 0.116, 0], ["Te", "16b", 0.1061, 0.1433, 0.5613], ["F", "16b", 0.0053, 0.1584, 0.7067], ["F", "16b", 0.0186, 0.3932, 0.7512], ["F", "16b", 0.0848, 0.2657, 0.4949], ["F", "16b", 0.0831, 0.4482, 0.4594], ["F", "16b", 0.0901, 0.4572, 0.9697], ["F", "16b", 0.1096, 0.2992, 0.9553]], "relaxed_in": "r²SCAN", "starting_structure": "a measured one from the Crystallography Open Database"}, "values": {"binding_energy_from_the_valence_band_top_eV": 571.51, "counted_from": "the valence band's top"}, "ground_state": {"method": "r²SCAN", "program": "dft", "energy_above_hull_meV_per_atom": 0, "magnetic_order": "none"}, "notes_on_the_results": {"notes": ["The same calculation in plain r²SCAN gives 574.80 eV. Part of that difference is the core's own, and alike in all of the element's crystals.", "The remaining notes are on the crystal's structure and ground state.", "The ground state's band edges weren't searched for again with spin–orbit coupling, so its gap with that may be too wide."]}, "run_times": {"this_property": ["HSE06 single point (32 atoms, 2×2×2 k-mesh): 23 s on 16 vCPUs (AMD EPYC).", "r²SCAN DFPT permittivity and Born charges with their ground state (32 atoms, 3×3×3 k-mesh, further k-points of its own for the field's response): 33 s on 16 vCPUs (AMD EPYC).", "pydefect, image-charge correction: 2 s on 4 vCPUs (Intel Xeon).", "HSE06 ΔSCF core-level binding energy from a ground state and a spin-polarised core-hole run (32 atoms, 2×2×2 k-mesh): 12 min on 16 vCPUs (AMD EPYC).", "r²SCAN single point (32 atoms, 2×2×2 k-mesh): 14 s on 4 vCPUs (AMD EPYC).", "r²SCAN ΔSCF core-level binding energy from a ground state and a spin-polarised core-hole run (32 atoms, 2×2×2 k-mesh): 34 s on 16 vCPUs (AMD EPYC).", "Together these used 3.5 vCPU-hours."]}}